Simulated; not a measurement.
{"formula": "Cs2PdPt3O6", "space_group": "R-3m", "property": "Bader charges", "method": {"name": "r²SCAN, with Bader's analysis of the density", "program": "our DFT code", "known_error": "In our tests on over 100 crystals, our DFT code's and VASP's mean charges of an element differed by 0.01 e in the median, and by about 0.3 e at most, in perchlorates, where our DFT code's match a calculation with all the electrons."}, "notes": ["A Bader charge is not an oxidation state: in a salt it's usually smaller, and in an alloy it also counts how the atoms share the space.", "Our own script averages the atoms' charges, and gives any maximum of the density on a bond between two like atoms of a non-metal or metalloid to those atoms.", "The values leave out spin–orbit coupling.", "The remaining notes are on the crystal's structure and ground state.", "With spin–orbit coupling a gap in r²SCAN is usually too narrow, so it needn't be nearer the real one than the gap without."], "caution": "The crystal's structure or ground state is in some doubt; see the notes after the results.", "structure": {"cell": {"a": 6.264, "c": 19.402}, "sites": [["Cs", "6c", 0, 0, 0.1791], ["Pd", "3a", 0, 0, 0], ["Pt", "9e", 0.5, 0, 0], ["O", "18h", 0.1652, 0.8348, 0.6174]], "relaxed_in": "r²SCAN", "starting_structure": "a calculated one, made by putting other elements into a structure from the Materials Project or the Crystallography Open Database and relaxing it with the learned potential PET-OMat"}, "values": {"mean_charges_e": {"Cs": 0.85, "Pd": 1.34, "Pt": 0.83, "O": -0.92}, "mean_basin_volumes_Å3": {"Cs": 33.5, "Pd": 11.8, "Pt": 18.1, "O": 13.0}}, "ground_state": {"method": "r²SCAN", "program": "our DFT code", "energy_above_hull_meV_per_atom": 66, "magnetic_order": "none"}, "notes_on_the_results": {"notes": ["The basins leave out 4% of the cell, where the density is under 0.001 electrons per bohr³.", "The remaining notes are on the crystal's structure and ground state.", "In r²SCAN, a gap as narrow as this crystal's is often half the real one, or less."]}, "run_times": {"this_property": ["Our DFT code, r²SCAN single point with Bader charges (12 atoms, 196 k-points): 26 s on 4 vCPUs (Intel Xeon)."]}}